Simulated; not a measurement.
{"formula": "MgZnSeS", "space_group": "R3m", "property": "shifts of the vibrations at Γ with pressure", "method": {"name": "harmonic modes at Γ, from force constants by perturbation theory in r²SCAN, in cells with 2% less and more volume, with the shape and atoms relaxed", "program": "The DFT code, with our own scripts for the modes and their slopes", "known_error": "In our tests on 14 insulators without moments, half of 62 measured slopes, all under 10 cm⁻¹ per GPa, were met within 0.4, and nine in ten within 1.1."}, "notes": ["A Grüneisen parameter is −d ln ν/d ln V, and a slope is that times the frequency over the bulk modulus, both at zero pressure and 0 K.", "In our tests, two codes' Grüneisen parameters differed by up to 0.15 for lines above 170 cm⁻¹, and mostly by up to 0.4 for those from 90 to 150, and none under 90 was compared. For a line near 90 cm⁻¹ that pressure softens fast, they were −5.9 and −4.4.", "Polar modes are taken at their transverse frequencies.", "The remaining notes are on the crystal's structure and ground state.", "The gap in r²SCAN is typically 20 to 30% too narrow, by our tests."], "structure": {"cell": {"a": 4.011, "c": 19.619}, "sites": [["Mg", "3a", 0, 0, 0], ["Zn", "3a", 0, 0, 0.4923], ["Se", "3a", 0, 0, 0.8683], ["S", "3a", 0, 0, 0.3731]], "relaxed_in": "r²SCAN", "starting_structure": "a calculated one from the Alexandria database"}, "values": {"highest_mode_slope_cm-1_per_GPa": 9.2, "highest_mode_gruneisen_parameter": 1.64, "least_gruneisen_parameter_of_modes_from_50_cm-1": -1.5, "modes": [{"frequency_cm-1": 73, "symmetry": "E", "allowed_in": "Raman and infrared", "gruneisen_parameter": -1.5, "slope_cm-1_per_GPa": -1.8, "kinetic_energy_and_motion": "S 39%, Mg 33%, Zn 15%"}, {"frequency_cm-1": 188, "symmetry": "A1", "allowed_in": "Raman and infrared", "gruneisen_parameter": 0.81, "slope_cm-1_per_GPa": 2.5, "kinetic_energy_and_motion": "Zn 49%, Se 47%"}, {"frequency_cm-1": 197, "symmetry": "E", "allowed_in": "Raman and infrared", "gruneisen_parameter": 1.87, "slope_cm-1_per_GPa": 5.9, "kinetic_energy_and_motion": "Zn 52%, Se 48%"}, {"frequency_cm-1": 280, "symmetry": "A1", "allowed_in": "Raman and infrared", "gruneisen_parameter": 1.66, "slope_cm-1_per_GPa": 7.5, "kinetic_energy_and_motion": "Mg 40%, S 32%, Zn 15%"}, {"frequency_cm-1": 300, "symmetry": "A1", "allowed_in": "Raman and infrared", "gruneisen_parameter": 1.28, "slope_cm-1_per_GPa": 6.2, "kinetic_energy_and_motion": "S 50%, Mg 47%"}, {"frequency_cm-1": 346, "symmetry": "E", "allowed_in": "Raman and infrared", "gruneisen_parameter": 1.64, "slope_cm-1_per_GPa": 9.2, "kinetic_energy_and_motion": "Mg 55%, S 45%; stretches Mg–S"}], "bulk_modulus_GPa": 62, "percent_change_of_axes_for_1_percent_of_volume": {"a": 0.33, "c": 0.34}}, "ground_state": {"method": "r²SCAN", "program": "dft", "energy_above_hull_meV_per_atom": 26, "magnetic_order": "none"}, "notes_on_the_results": {"notes": ["A separate calculation of its harmonic spectrum, by frozen waves, found no imaginary mode at its own wavevectors."]}, "run_times": {"this_property": ["r²SCAN relaxation in a fixed cell, 5 runs (4 atoms, 500 k-points): from 11 s (1 step) to 24 s (5 steps) on 4 vCPUs (AMD EPYC), summing to 91 s.", "r²SCAN DFPT Γ-point phonons with their ground state, 3 runs (4 atoms, 196 k-points): 22 s each on 4 vCPUs (AMD EPYC), summing to 66 s.", "Together these used 10 vCPU-minutes."]}}